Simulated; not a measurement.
{"formula": "CaZnP2O7", "space_group": "P2_1/c", "property": "band gap under pressure", "method": {"name": "r²SCAN, from cells of slightly less and more volume with the shape and atoms relaxed, at 0 K", "program": "dft", "known_error": "In our tests of r²SCAN on nine mostly stiff crystals without moments, the gap's dE/d ln V was on average 1.0 eV from the measured one and its dE/dP 7 meV per GPa, though a soft crystal's error per GPa can be many times that."}, "notes": ["The remaining notes are on the crystal's structure and ground state.", "The gap in r²SCAN is typically 20 to 30% too narrow, by our tests."], "structure": {"cell": {"a": 5.189, "b": 8.06, "c": 13.542, "beta": 111.46}, "sites": [["Ca", "4e", 0.0163, 0.1824, 0.2261], ["Zn", "4e", 0.2752, 0.6445, 0.6022], ["P", "4e", 0.3329, 0.208, 0.0222], ["P", "4e", 0.4264, 0.0238, 0.6698], ["O", "4e", 0.1138, 0.1942, 0.9112], ["O", "4e", 0.1979, 0.0417, 0.7136], ["O", "4e", 0.2518, 0.106, 0.102], ["O", "4e", 0.3105, 0.6174, 0.7657], ["O", "4e", 0.3155, 0.1009, 0.5524], ["O", "4e", 0.3707, 0.6705, 0.468], ["O", "4e", 0.4971, 0.1544, 0.3425]], "relaxed_in": "r²SCAN", "starting_structure": "a guess, made by putting other elements into another crystal's structure, and relaxing or resizing it with learned potentials"}, "values": {"gap_slope_with_pressure_meV_per_GPa": 41.3, "gap_slope_with_log_volume_eV": -3.0, "least_direct_gap_slope_with_log_volume_eV": -3.0, "hydrostatic_bulk_modulus_GPa": 72.7}, "ground_state": {"method": "r²SCAN", "program": "dft", "energy_above_hull_meV_per_atom": 0, "band_gap_eV": 5.39, "magnetic_order": "none"}, "notes_on_the_results": {"notes": ["With 2% less and more volume (steps of 0.02 in ln V), and the shape and atoms relaxed, the pressure changes by +1.54 and −1.36 GPa, which is a bulk modulus of 72.7 GPa. Each 1% of volume changes a by 0.26%, b by 0.27% and c by 0.35%, and the angles too.", "The r²SCAN gap changes by +63 meV when squeezed and by −57 meV when stretched, so dE/d ln V is −3.00 eV and dE/dP is 41.3 meV per GPa.", "The gap stays direct, so the least direct gap has nearly the same slope."]}, "run_times": {"this_property": ["r²SCAN relaxation in a fixed cell, 9 runs (44 atoms, 72 k-points): from 20 s to 1.7 min (both of those: 4 steps) on 16 vCPUs, summing to 9.8 min.", "r²SCAN single point with band energies, 3 runs (44 atoms, 24 k-points, bands at 32 k-points): 19 to 48 s each on 16 vCPUs (Intel Xeon), summing to 97 s.", "Together these used 3.0 vCPU-hours."]}}